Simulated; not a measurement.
{"series": "Sn adatoms on faces of Ni", "what_changes": "the face", "about": "These values are gathered from the members' own records, and the series may have further members that aren't given here. A pair of members is compared in the methods that have both. The methods disagree on it if two put it in opposite orders, each by more than any stated margin, and it's otherwise too close to tell if one is within that margin. Signs are counted likewise. A percentage is null where the mean size is within the margin. Agreement between methods doesn't show that they're right.", "quantities": [{"quantity": "barrier for hopping, in the easiest direction, in eV", "methods_and_checks": ["Plane-wave PAW in the DFT code. Sites and paths were searched on a learned potential that was corrected to each member's first method, and were converged in every semilocal one, while any hybrid's values are single points. A barrier for hopping is the highest saddle on the lowest route that was found from the adatom's lowest site to a copy of it, less that site's energy. On flat faces, mostly of metals, r²SCAN+rVV10's barriers have a median error of 26% against 87 measurements, which misses our mark of 20%."], "members": [{"member": "Ni(100)", "RPBE": 0.447, "r²SCAN+rVV10": 0.526}, {"member": "Ni(111)", "RPBE": 0.053, "r²SCAN+rVV10": 0.071}], "agreement": {"margin": 0.02, "r²SCAN+rVV10 against RPBE": {"on_each_member's_sign": {"agree": 2, "disagree": 0}, "on_each_pair's_order": {"agree": 1, "disagree": 0}, "mean_difference": 0.0485, "mean_absolute_difference_as_percent_of_the_mean_size": 19.4, "mean_absolute_difference_in_changes_between_members_as_percent_of_their_mean_size": 15.5}}}, {"quantity": "adsorption energy, in eV", "methods_and_checks": ["Plane-wave PAW in the DFT code. Sites and paths were searched on a learned potential that was corrected to each member's first method, and were converged in every semilocal one, while any hybrid's values are single points. An adsorption energy is from the clean slab and the free atom, and is negative where the atom binds. Against 26 measured adsorption energies of metal atoms, nearly all on metals, r²SCAN+rVV10's median error is 26% (0.53 eV; always guessing the measured median gives 15%), and it binds too strongly in 21. That misses our mark of 10%."], "members": [{"member": "Ni(100)", "RPBE": -3.999, "r²SCAN+rVV10": -4.859}, {"member": "Ni(111)", "RPBE": -3.676, "r²SCAN+rVV10": -4.461}], "agreement": {"margin": 0.02, "r²SCAN+rVV10 against RPBE": {"on_each_member's_sign": {"agree": 2, "disagree": 0}, "on_each_pair's_order": {"agree": 1, "disagree": 0}, "mean_difference": -0.823, "mean_absolute_difference_as_percent_of_the_mean_size": 21.4, "mean_absolute_difference_in_changes_between_members_as_percent_of_their_mean_size": 23.2}}}]}